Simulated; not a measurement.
{"formula": "ZnSnTeO6", "space_group": "P321", "property": "orbital make-up of the electronic states", "method": {"name": "r²SCAN, with Löwdin's projections of the states", "program": "our DFT code", "known_error": "In our tests on 61 crystals, our DFT code and VASP agreed within 0.05 eV on a centre and 1 point on a share nine times in ten, but another choice of orbitals often changes a share by 10 to 60% of itself, and typically moves a centre by 0.1 eV, or by 0.3 for an early metal's d and 0.7 for a metal's p."}, "notes": ["Our DFT code projects the states on free atoms' orbitals, made orthogonal by Löwdin's method, and our own script averages over energy, so counts and shares are approximate.", "A shell's centre is the mean energy of the middle 80% of its filled states, over all its element's atoms, and its marks are the means around their 10% and 90% points. Its count includes its share of the bonds, so a formally empty shell has one too.", "What a shell has below the lowest energy that is counted, as in the 2s bands of N, O and F, is left out, so its count can be short.", "In our tests against measurement (in arXiv:1505.05245 and arXiv:2007.11150), r²SCAN put the d states of Zn and Cd 1.6 to 3.2 eV too high.", "Energies are from the valence-band top, and states are counted down to −12 eV, or −17 for Zn 3d, Sn 5s and Te 5s. A shell may have gaps between its marks, so its centre is a mean and needn't be a level. Weight in a distant band can pull a mark far out, and the centre too.", "The shares of the highest filled and the lowest empty state are means over any states that are degenerate with them. Those within 0.3 eV can differ, since a flatter band nearby can outweigh that state.", "These states are calculated without spin–orbit coupling, which would split Sn 5p and Te 5p.", "The remaining notes are on the crystal's structure and ground state.", "The gap of an oxide of Zn, Cd, In or tetravalent Sn in r²SCAN is often half the real one."], "caution": "Some of these results are doubtful; see the notes after them.", "structure": {"cell": {"a": 8.767, "c": 4.685}, "sites": [["Zn", "3e", 0.3701, 0, 0], ["Sn", "3f", 0.6986, 0, 0.5], ["Te", "1a", 0, 0, 0], ["Te", "2d", "1/3", "2/3", 0.4872], ["O", "6g", 0.0935, 0.2097, 0.2259], ["O", "6g", 0.1225, 0.5852, 0.2623], ["O", "6g", 0.2217, 0.4543, 0.7167]], "relaxed_in": "r²SCAN", "starting_structure": "a guess, made by putting other elements into another crystal's structure, and relaxing or resizing it with learned potentials"}, "values": {"filled_shells": {"Zn 3d": {"electrons_per_atom": 10.0, "centre_eV": -3.72, "lower_mark_eV": -4.7, "upper_mark_eV": -1.8}, "Sn 5s": {"electrons_per_atom": 0.6, "centre_eV": -6.56, "lower_mark_eV": -9.0, "upper_mark_eV": -4.2}, "Sn 5p": {"electrons_per_atom": 0.9, "centre_eV": -4.0, "lower_mark_eV": -6.3, "upper_mark_eV": -1.9}, "Te 5s": {"electrons_per_atom": 0.7, "centre_eV": -9.44, "lower_mark_eV": -10.0, "upper_mark_eV": -7.8}, "Te 5p": {"electrons_per_atom": 1.2, "centre_eV": -5.19, "lower_mark_eV": -6.3, "upper_mark_eV": -3.0}, "O 2p": {"electrons_per_atom": 5.1, "centre_eV": -2.43, "lower_mark_eV": -5.9, "upper_mark_eV": -0.4}}, "shares_within_0.3_eV_of_the_valence_band_top_percent": {"O 2p": 92, "Zn 3d": 6, "the rest": 2}, "shares_within_0.3_eV_of_the_conduction_band_bottom_percent": {"Sn 5s": 20, "O 2p": 19, "Te 5s": 17, "Sn 5p": 1, "the rest": 43}, "shares_of_the_highest_filled_state_percent": {"O 2p": 85, "Zn 3d": 12, "the rest": 2}, "shares_of_the_lowest_empty_state_percent": {"Sn 5s": 21, "Te 5s": 17, "O 2p": 14, "the rest": 47}}, "ground_state": {"method": "r²SCAN", "program": "our DFT code", "energy_above_hull_meV_per_atom": 0, "magnetic_order": "none"}, "notes_on_the_results": {"notes": ["The rest of the states lies in shells that aren't named, such as most elements' outer s, or in no orbital, as between the atoms. At the conduction-band bottom it is so large that the named shells are a poor description. Most metals' empty p shells aren't projected on, so their neighbours' counts and shares take in part of that weight."]}, "run_times": {"this_property": ["Our DFT code, r²SCAN single point with density of states (27 atoms, 96 k-points, 768-point k-mesh for the density of states): 58 s on 16 vCPUs (AMD EPYC)."]}}